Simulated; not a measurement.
{"molecule": "MoEtCl4", "what": "How tetrachloro(ethyl)molybdenum ionises, takes up an electron and breaks into ions, in the gas", "formula": "C2H5Cl4Mo", "ligands": {"Et": "ethyl"}, "about": "Each species is calculated as one molecule in vacuum, in its lowest form found. Molecules are chosen to fill series, and some have never been made.", "series": ["The ions of MEtCl4, in the gas", "The ions of MoCl4X, in the gas", "The ions of MoEtClₙ, in the gas", "Ions by the loss of Et from MEtCl4, in the gas", "Ions by the loss of X from MoCl4X, in the gas", "Ions by the loss of Et from MoEtClₙ, in the gas", "Ions by the loss of Cl from MEtCl4, in the gas", "Ions by the loss of Cl from MoCl4X, in the gas", "Ions by the loss of Cl from MoEtClₙ, in the gas"], "method": {"program": "PySCF 2.15.1, with density fitting. Our own code converges most of its orbitals, by direct minimisation, moves the atoms, and does some of its sums in a faster order.", "structures": "Relaxed in ωB97X-D3(BJ) and def2-TZVP (def2-SVP on C and H past 12 atoms), with core potentials beyond Kr, and with diffuse s and p functions for an anion. Differences of its forces gave the harmonic vibrations. Hirshfeld's charges and spins rest on spherical, spin-restricted Hartree–Fock atoms in their ground configurations, with fractional fillings.", "search": "A neutral's shapes, conformers and spins were searched with the learned potential OrbMol-v2, and then with DFT. Each ion was relaxed in its likely spins, first in def2-SVP, from the neutral's structure, from forms that the potential proposed and, with up to 8 atoms, from stretched and bent ones. It's the lowest form that any start reached, even if its bonds changed. Other isomers weren't searched for, and may lie lower. For MoEtCl4 and MoEtCl4⁻, a low form with other bonds that the search had passed over was then tried in ωB97M-V. Whatever its spin, such a further form is given only if, with the shared terms, it's over 0.05 eV below the first in ωB97M-V, and below it in another functional too.", "energies": "Differences of single points on those structures, with all electrons and scalar relativity (X2C), in x2c-TZVPPall with diffuse s, p and d functions (on H, x2c-TZVPall with a diffuse s). Each electronic state is the lowest found in ωB97X-D3(BJ), and the other methods start from it. Open shells are unrestricted, and so is a singlet where that was found to lower it. The main method is ωB97M-V, whose VV10 term is added after convergence, and B2GP-PLYP is a double hybrid. Each species has the spin that is lowest in ωB97M-V, unless all three other functionals put another lower. PBE0, and r²SCAN more so, tend to spread a hole or an extra electron too widely, which makes such ions too stable. An anion counts only if it holds its electron, in ωB97M-V and at its own structure, since the energy of one that doesn't depends on the basis.", "CCSD(T)": "On BHandHLYP's determinant of the same state, in x2c-QZVPPall with diffuse s to f functions (on H, x2c-TZVPPall with diffuse s and p). The empty orbitals are cut to the natural ones with fillings over about 10⁻⁴, and MP2 adds the rest. The valence is correlated, with the outer core of groups 1 to 12 and the filled d shell of groups 13 and 14. It isn't extrapolated to a complete basis.", "shared_terms": "Every method's value includes the same spin–orbit shift, from two-component X2C with Boettger's screening, in a split-valence basis, with 30% exact and 70% non-collinear Slater exchange, whose spin part is scaled where a transition metal's spin would otherwise change. In tests that scaling itself lowered a state by up to 0.14 eV (2% of an ionisation energy), and which states had it isn't recorded. The shift can also miss much of a degenerate level's lowering, which matters most in small radicals of heavy metals. Adiabatic values and thresholds are for 0 K, with the same unscaled zero-point energies. Vertical ones have none. An affinity is positive where the anion lies below the neutral.", "neutrals_whose_search_was_refined_in_PBE0-D3(BJ)_in_dft": ["MoCl4", "C2H5"]}, "checks_against_measurements": ["On 24 measured vertical ionisation energies of transition metals' compounds (d⁰ and d¹⁰ halides and oxides, metallocenes and two carbonyls), ωB97M-V is off by a mean of 0.22 eV (2.3%), which passes the limit of 5% that was set beforehand, as do its trends. It had no case like this one, so this counts as unchecked.", "On 23 measured adiabatic ionisation energies of transition metals' compounds (small oxides, carbonyls, Cp compounds and three monofluorides), ωB97M-V is off by a mean of 0.22 eV (2.9%), which passes the limit of 5% that was set beforehand, as do its trends. It had no case like this one, so this counts as unchecked.", "On 36 measured adiabatic electron affinities of transition metals' compounds (mostly oxides and carbonyls, with only two halides), ωB97M-V is off by a mean of 0.20 eV (9.8%), which passes the limit of 12% that was set beforehand, as do its trends. It had no case like this one, so this counts as unchecked.", "On 14 measured vertical detachment energies (two thirds of them of metal halides' closed-shell anions), ωB97M-V is off by a mean of 0.13 eV (2.7%), but that is too few to judge. It gave no value for 1 more. Its mean signed error is -2.0%, and its largest is 0.22 eV. Its differences between related molecules are 17% off, and 5 of the 5 that are clearly not zero have the right sign. The other methods' mean errors are PBE0-D3(BJ) 11.1% on 14, r²SCAN-D4 15.0% on 14, B2GP-PLYP-D3(BJ) 5.4% on 14, CCSD(T) 1.2% on 14.", "On 16 measured thresholds of dissociative ionisation (of halomethanes, three hydrides and three carbonyls), ωB97M-V is off by a mean of 0.25 eV (2.1%), which passes the limit of 3% that was set beforehand, as do its trends. It had no case like this one, so this counts as unchecked.", "Vertical affinities and the other thresholds have no check of their own."], "check_of_the_search": "120 of these molecules, of up to 25 atoms, were drawn at random and calculated again from other starts, with twice the search. Of 63 main-group ones, 59 kept their ionisation energies and adiabatic affinity within 0.05 eV (about 0.5% of an ionisation energy), and in 1 a value changed by over 0.2 eV or only one search found the ion. Of 57 with a transition metal, 54 kept their ionisation energies and adiabatic affinity within 0.05 eV (about 0.5% of an ionisation energy), and in none a value changed by over 0.2 eV or only one search found the ion.", "check_in_a_second_code": "Psi4 1.11 repeated ωB97M-V's single points for 56 small molecules drawn at random, from its own first guess and with no search for the electronic state. Of 99 adiabatic ionisation energies and affinities, 88 agree within 0.02 eV (about 0.2% of an ionisation energy, or 1% of an affinity), and 9 differ by over 0.1 eV. In 8 of those Psi4's total energies are the higher, as they would be if it stopped in a higher state. The median difference is 0.3 meV. ", "doubts": ["Some of these results are doubtful; see the notes after them."], "ionisation": {"vertical_ionisation_energy": {"eV": {"ωB97M-V": 8.93, "PBE0-D3(BJ)": 8.68, "r²SCAN-D4": 8.37, "B2GP-PLYP-D3(BJ)": 8.39, "CCSD(T)": 8.64}, "agreement": "They agree on its sign, and span 0.56 eV (6% of ωB97M-V's).", "of_which_eV": {"spin–orbit": 0.0}}, "adiabatic_ionisation_energy": {"the_ion_is": "rearranged", "eV": {"ωB97M-V": 7.71, "PBE0-D3(BJ)": 7.75, "r²SCAN-D4": 7.9, "B2GP-PLYP-D3(BJ)": 7.93, "CCSD(T)": 7.97}, "agreement": "They agree on its sign, and span 0.26 eV (3% of ωB97M-V's).", "of_which_eV": {"zero-point": 0.03, "spin–orbit": 0.0}}, "the_ion's_relaxation_from_the_neutral's_structure_in_ωB97M-V_eV": -1.25, "the_orbital_that_is_emptied_in_ωB97M-V": {"percent_on": {"Mo 4d": 63, "Cl 3p": 34}, "rms_radius_Å": 1.7, "without_that_electron_it_is_a": "singlet"}, "notes": ["MoEtCl4⁺ has 1 stretched or broken Mo–C bond (3.45 Å) and 1 new C–Cl contact at a bonding distance (1.87 Å).", "A spectrum is unlikely to show the adiabatic value, since that form is so unlike the neutral, and a barrier may lie between them.", "In the search's def2-SVP, the lowest form with the neutral's bonds is a singlet 1.0 eV higher, which may not be a minimum."]}, "attachment": {"vertical_electron_affinity": {"eV": {"ωB97M-V": 3.29, "PBE0-D3(BJ)": 3.11, "r²SCAN-D4": 2.89, "B2GP-PLYP-D3(BJ)": 3.02, "CCSD(T)": 3.17}, "agreement": "They agree on its sign, and span 0.40 eV (12% of ωB97M-V's).", "of_which_eV": {"spin–orbit": 0.0}}, "adiabatic_electron_affinity": {"eV": {"ωB97M-V": 3.79, "PBE0-D3(BJ)": 3.55, "r²SCAN-D4": 3.4, "B2GP-PLYP-D3(BJ)": 3.49, "CCSD(T)": 3.63}, "agreement": "They agree on its sign, and span 0.39 eV (10% of ωB97M-V's).", "of_which_eV": {"zero-point": 0.04, "spin–orbit": 0.0}}, "anion's_vertical_detachment_energy": {"eV": {"ωB97M-V": 3.97, "PBE0-D3(BJ)": 3.72, "r²SCAN-D4": 3.46, "B2GP-PLYP-D3(BJ)": 3.65, "CCSD(T)": 3.8}, "agreement": "They agree on its sign, and span 0.51 eV (13% of ωB97M-V's).", "of_which_eV": {"spin–orbit": -0.02}}, "the_ion's_relaxation_from_the_neutral's_structure_in_ωB97M-V_eV": -0.46, "the_extra_electron's_orbital_in_the_relaxed_anion_in_ωB97M-V": {"percent_on": {"Mo 4d": 68, "Cl 3p": 28}, "rms_radius_Å": 1.6, "without_that_electron_it_is_a": "doublet"}}, "breaking": {"a_threshold_is": "The least energy that an electron has to bring, for two parts at rest in their lowest forms. An ion can appear later than that, since no barrier or rate of breaking is calculated, and attachment happens only at the molecule's resonances, which aren't calculated either. A negative threshold means that the step gives out energy. To break a bond into neutrals or an ion pair, an electron usually has to excite the molecule first, which can take several eV more than the energy given. Only the breaks that are listed were calculated, and another, such as one within a ligand or the loss of H2 or HX, may need less.", "breaks": [{"parts": [{"species": "MoCl4", "name": "molybdenum tetrachloride", "spins": {"MoCl4": "triplet", "MoCl4⁺": "doublet", "MoCl4⁻": "quartet"}, "in_ωB97M-V_eV": {"adiabatic ionisation energy": 8.97, "adiabatic electron affinity": 2.92}}, {"species": "C2H5", "name": "ethyl radical", "spins": {"C2H5": "doublet", "C2H5⁺": "singlet", "C2H5⁻": "singlet"}, "in_ωB97M-V_eV": {"adiabatic ionisation energy": 7.99, "adiabatic electron affinity": -0.24}}], "thresholds": [{"bond dissociation energy at 0 K": "MoEtCl4 → MoCl4 + C2H5", "eV": {"ωB97M-V": 0.88, "PBE0-D3(BJ)": 0.9, "r²SCAN-D4": 0.88, "B2GP-PLYP-D3(BJ)": 1.07, "CCSD(T)": 1.07}, "agreement": "They agree on its sign, and span 0.19 eV (22% of ωB97M-V's).", "of_which_eV": {"zero-point": -0.19, "spin–orbit": 0.0}}, {"dissociative ionisation": "e⁻ + MoEtCl4 → MoCl4⁺ + C2H5 + 2 e⁻", "eV": {"ωB97M-V": 9.85, "PBE0-D3(BJ)": 9.71, "r²SCAN-D4": 9.49, "B2GP-PLYP-D3(BJ)": 9.67, "CCSD(T)": 9.87}, "agreement": "They agree on its sign, and span 0.38 eV (4% of ωB97M-V's).", "of_which_eV": {"zero-point": -0.17, "spin–orbit": 0.0}, "dissociation_energy_of_MoEtCl4⁺_into_these_in_ωB97M-V_eV": 2.14}, {"dissociative ionisation": "e⁻ + MoEtCl4 → MoCl4 + C2H5⁺ + 2 e⁻", "eV": {"ωB97M-V": 8.87, "PBE0-D3(BJ)": 9.07, "r²SCAN-D4": 9.16, "B2GP-PLYP-D3(BJ)": 9.16, "CCSD(T)": 9.16}, "agreement": "They agree on its sign, and span 0.29 eV (3% of ωB97M-V's).", "of_which_eV": {"zero-point": -0.15, "spin–orbit": 0.0}, "dissociation_energy_of_MoEtCl4⁺_into_these_in_ωB97M-V_eV": 1.16}, {"dissociative attachment": "e⁻ + MoEtCl4 → MoCl4⁻ + C2H5", "eV": {"ωB97M-V": -2.04, "PBE0-D3(BJ)": -1.79, "r²SCAN-D4": -1.63, "B2GP-PLYP-D3(BJ)": -1.6, "CCSD(T)": -1.76}, "agreement": "They agree on its sign, and span 0.44 eV (22% of ωB97M-V's).", "of_which_eV": {"zero-point": -0.21, "spin–orbit": 0.0}, "dissociation_energy_of_MoEtCl4⁻_into_these_in_ωB97M-V_eV": 1.75}, {"dissociative attachment": "e⁻ + MoEtCl4 → MoCl4 + C2H5⁻", "eV": {"ωB97M-V": 1.12, "PBE0-D3(BJ)": 1.29, "r²SCAN-D4": 1.31, "B2GP-PLYP-D3(BJ)": 1.41, "CCSD(T)": 1.3}, "agreement": "They agree on its sign, and span 0.29 eV (26% of ωB97M-V's).", "of_which_eV": {"zero-point": -0.22, "spin–orbit": 0.0}, "dissociation_energy_of_MoEtCl4⁻_into_these_in_ωB97M-V_eV": 4.92}, {"ion pair": "e⁻ + MoEtCl4 → MoCl4⁻ + C2H5⁺ + e⁻", "eV": {"ωB97M-V": 5.95, "PBE0-D3(BJ)": 6.37, "r²SCAN-D4": 6.66, "B2GP-PLYP-D3(BJ)": 6.49, "CCSD(T)": 6.33}, "agreement": "They agree on its sign, and span 0.71 eV (12% of ωB97M-V's).", "of_which_eV": {"zero-point": -0.18, "spin–orbit": 0.0}}]}, {"parts": [{"species": "MoEtCl3", "name": "trichloro(ethyl)molybdenum", "spins": {"MoEtCl3": "triplet", "MoEtCl3⁺": "doublet", "MoEtCl3⁻": "quartet"}, "in_ωB97M-V_eV": {"adiabatic ionisation energy, to MoEtCl3⁺ (rearranged)": 8.23, "adiabatic electron affinity": 2.4}, "notes": ["MoEtCl3⁺ has 1 new Mo–H contact at a bonding distance (2.12 Å).", "In the search's def2-SVP, the lowest form with the neutral's bonds is a doublet 0.2 eV higher, which may not be a minimum."]}, {"species": "Cl", "name": "chlorine atom", "spins": {"Cl": "doublet", "Cl⁺": "triplet", "Cl⁻": "singlet"}, "in_ωB97M-V_eV": {"adiabatic ionisation energy": 12.99, "adiabatic electron affinity": 3.59}}], "thresholds": [{"bond dissociation energy at 0 K": "MoEtCl4 → MoEtCl3 + Cl", "eV": {"ωB97M-V": 2.06, "PBE0-D3(BJ)": 2.16, "r²SCAN-D4": 2.33, "B2GP-PLYP-D3(BJ)": 2.27, "CCSD(T)": 2.2}, "agreement": "They agree on its sign, and span 0.27 eV (13% of ωB97M-V's).", "of_which_eV": {"zero-point": -0.08, "spin–orbit": -0.03}}, {"dissociative ionisation": "e⁻ + MoEtCl4 → MoEtCl3⁺ (rearranged) + Cl + 2 e⁻", "eV": {"ωB97M-V": 10.29, "PBE0-D3(BJ)": 10.26, "r²SCAN-D4": 10.3, "B2GP-PLYP-D3(BJ)": 10.27, "CCSD(T)": 10.34}, "agreement": "They agree on its sign, and span 0.08 eV (1% of ωB97M-V's).", "of_which_eV": {"zero-point": -0.06, "spin–orbit": -0.04}, "dissociation_energy_of_MoEtCl4⁺_into_these_in_ωB97M-V_eV": 2.58}, {"dissociative ionisation": "e⁻ + MoEtCl4 → MoEtCl3 + Cl⁺ + 2 e⁻", "eV": {"ωB97M-V": 15.04, "PBE0-D3(BJ)": 15.13, "r²SCAN-D4": 15.36, "B2GP-PLYP-D3(BJ)": 15.15, "CCSD(T)": 15.1}, "agreement": "They agree on its sign, and span 0.32 eV (2% of ωB97M-V's).", "of_which_eV": {"zero-point": -0.08, "spin–orbit": -0.01}, "dissociation_energy_of_MoEtCl4⁺_into_these_in_ωB97M-V_eV": 7.33}, {"dissociative attachment": "e⁻ + MoEtCl4 → MoEtCl3⁻ + Cl", "eV": {"ωB97M-V": -0.35, "PBE0-D3(BJ)": -0.05, "r²SCAN-D4": 0.25, "B2GP-PLYP-D3(BJ)": 0.08, "CCSD(T)": -0.14}, "agreement": "They disagree on its sign, and span 0.60 eV (171% of ωB97M-V's).", "of_which_eV": {"zero-point": -0.12, "spin–orbit": -0.03}, "dissociation_energy_of_MoEtCl4⁻_into_these_in_ωB97M-V_eV": 3.45}, {"dissociative attachment": "e⁻ + MoEtCl4 → MoEtCl3 + Cl⁻", "eV": {"ωB97M-V": -1.53, "PBE0-D3(BJ)": -1.36, "r²SCAN-D4": -1.24, "B2GP-PLYP-D3(BJ)": -1.24, "CCSD(T)": -1.32}, "agreement": "They agree on its sign, and span 0.29 eV (19% of ωB97M-V's).", "of_which_eV": {"zero-point": -0.08, "spin–orbit": 0.01}, "dissociation_energy_of_MoEtCl4⁻_into_these_in_ωB97M-V_eV": 2.26}, {"ion pair": "e⁻ + MoEtCl4 → MoEtCl3⁺ (rearranged) + Cl⁻ + e⁻", "eV": {"ωB97M-V": 6.7, "PBE0-D3(BJ)": 6.74, "r²SCAN-D4": 6.73, "B2GP-PLYP-D3(BJ)": 6.76, "CCSD(T)": 6.81}, "agreement": "They agree on its sign, and span 0.11 eV (2% of ωB97M-V's).", "of_which_eV": {"zero-point": -0.06, "spin–orbit": 0.0}}]}], "notes": ["In ωB97M-V the lowest dissociative ionisation here is e⁻ + MoEtCl4 → MoCl4 + C2H5⁺ + 2 e⁻, at 8.87 eV. It's the lowest in the other methods too.", "In ωB97M-V the lowest dissociative attachment here is e⁻ + MoEtCl4 → MoCl4⁻ + C2H5, at -2.04 eV. It's the lowest in the other methods too."]}, "structures": [{"species": "MoEtCl4", "spin": "doublet", "⟨S²⟩_in_ωB97M-V": 0.76, "starts_relaxed": {"by the learned potential": 24, "by DFT": 2}, "in_ωB97X-D3(BJ)": {"parts": [{"part": "Mo", "count": 1, "Hirshfeld_charge_e": 0.65, "Hirshfeld_spin": 0.81}, {"part": "Et", "count": 1, "distances_Å": {"Mo–C": 2.106}, "Hirshfeld_charge_e": 0.01, "Hirshfeld_spin": -0.02}, {"part": "Cl", "count": 1, "distances_Å": {"Mo–Cl": 2.245}, "Hirshfeld_charge_e": -0.13, "Hirshfeld_spin": 0.0}, {"part": "Cl", "count": 2, "distances_Å": {"Mo–Cl": 2.288}, "Hirshfeld_charge_e": -0.18, "Hirshfeld_spin": 0.07}, {"part": "Cl", "count": 1, "distances_Å": {"Mo–Cl": 2.23}, "Hirshfeld_charge_e": -0.15, "Hirshfeld_spin": 0.07}], "angles_degrees": {"C–Mo–Cl": [83, 121, 129], "Cl–Mo–Cl": [90, 91, 98, 110, 163]}, "zero_point_energy_eV": 1.948, "atoms_Å": "Mo 0.000 0.000 0.000; C -0.416 2.539 -0.072; C -1.136 1.515 -0.921; H 0.329 2.085 0.624; H 0.181 3.224 -0.671; H -1.094 3.068 0.597; H -0.933 1.587 -1.982; H -2.193 1.417 -0.709; Cl 1.569 0.183 1.595; Cl 1.363 0.326 -1.809; Cl -0.258 -2.143 -0.559; Cl -1.820 -0.120 1.382"}}, {"species": "MoEtCl4⁺", "spin": "triplet", "⟨S²⟩_in_ωB97M-V": 2.01, "spins_relaxed": ["singlet", "triplet"], "starts_relaxed": {"by the learned potential": 28, "by DFT": 5}, "in_ωB97X-D3(BJ)": {"parts": [{"part": "Mo", "count": 1, "Hirshfeld_charge_e": 0.69, "Hirshfeld_spin": 1.54}, {"part": "Et", "count": 1, "distances_Å": {"Mo–C": 3.446}, "Hirshfeld_charge_e": 0.3, "Hirshfeld_spin": 0.02}, {"part": "Cl", "count": 2, "distances_Å": {"Mo–Cl": 2.188}, "Hirshfeld_charge_e": -0.04, "Hirshfeld_spin": 0.11}, {"part": "Cl", "count": 1, "distances_Å": {"Mo–Cl": 2.199}, "Hirshfeld_charge_e": -0.06, "Hirshfeld_spin": 0.13}, {"part": "Cl", "count": 1, "distances_Å": {"Mo–Cl": 2.362}, "Hirshfeld_charge_e": 0.15, "Hirshfeld_spin": 0.06}], "angles_degrees": {"C–Mo–Cl": [31, 76, 98, 126], "Cl–Mo–Cl": [98, 99, 105, 116, 118]}, "zero_point_energy_eV": 1.975, "atoms_Å": "Mo 0.000 0.000 0.000; C -1.126 3.497 -0.143; C -2.103 2.596 -0.843; H -0.095 3.161 -0.264; H -1.207 4.483 -0.610; H -1.358 3.602 0.917; H -1.856 2.363 -1.876; H -3.142 2.907 -0.750; Cl 1.001 0.963 1.690; Cl 0.675 0.613 -2.001; Cl -0.576 -2.092 0.279; Cl -2.176 0.918 -0.029"}}, {"species": "MoEtCl4⁻", "spin": "triplet", "⟨S²⟩_in_ωB97M-V": 2.02, "spins_relaxed": ["singlet", "triplet"], "electronic_energies_of_other_low_spins_over_this_one_eV": {"singlet": {"ωB97M-V": 0.36, "PBE0-D3(BJ)": 0.37, "r²SCAN-D4": 0.39, "B2GP-PLYP-D3(BJ)": 0.37, "note": "This is a mixture of spins (⟨S²⟩ is 1.00 in ωB97M-V), so the pure singlet's gap may differ much. It's probably about twice as large."}}, "starts_relaxed": {"by the learned potential": 48, "by DFT": 6}, "in_ωB97X-D3(BJ)": {"parts": [{"part": "Mo", "count": 1, "Hirshfeld_charge_e": 0.52, "Hirshfeld_spin": 1.68}, {"part": "Et", "count": 1, "distances_Å": {"Mo–C": 2.084}, "Hirshfeld_charge_e": -0.21, "Hirshfeld_spin": 0.01}, {"part": "Cl", "count": 1, "distances_Å": {"Mo–Cl": 2.279}, "Hirshfeld_charge_e": -0.27, "Hirshfeld_spin": 0.06}, {"part": "Cl", "count": 2, "distances_Å": {"Mo–Cl": 2.395}, "Hirshfeld_charge_e": -0.38, "Hirshfeld_spin": 0.1}, {"part": "Cl", "count": 1, "distances_Å": {"Mo–Cl": 2.3}, "Hirshfeld_charge_e": -0.28, "Hirshfeld_spin": 0.05}], "angles_degrees": {"C–Mo–Cl": [87, 116, 119], "Cl–Mo–Cl": [91, 92, 125, 174]}, "zero_point_energy_eV": 1.909, "atoms_Å": "Mo 0.000 0.000 0.000; C 1.509 -2.396 0.445; C 1.823 -1.004 -0.112; H 2.406 -3.026 0.432; H 0.742 -2.896 -0.153; H 1.156 -2.338 1.477; H 2.561 -0.487 0.504; H 2.145 -1.055 -1.153; Cl -0.006 2.156 -0.738; Cl 0.645 0.680 2.204; Cl -1.823 -1.118 0.846; Cl -0.463 -0.837 -2.196"}}], "notes_on_the_results": {"doubts": ["ωB97M-V is 0.38 eV from CCSD(T) for e⁻ + MoEtCl4 → MoCl4⁻ + C2H5⁺ + e⁻, so the main value is unsure.", "CCSD(T) is unsure, since its triples move it by 0.76 eV for e⁻ + MoEtCl4 → MoEtCl3⁻ + Cl (and over 0.6 eV for 2 more thresholds)."]}, "run_times": ["search over shapes, conformers and spins, with the learned potential OrbMol-v2, 2 runs (11 to 12 atoms): 22 to 52 s each on 4 vCPUs (AMD EPYC).", "ωB97X-D3(BJ) relaxations of a neutral species, with its vibrations, and its single points in four functionals and with spin–orbit coupling, and its ions at that structure, its Hartree–Fock orbitals and its dipole in small fields, in PySCF, 4 runs (5 to 12 atoms): 1,168 to 3,384 s each on 8 vCPUs (AMD EPYC).", "CCSD(T) in a quadruple-zeta basis, in PySCF, 12 runs (11 to 12 atoms): 1,111 to 17,545 s each on 32 vCPUs (AMD EPYC, Intel Xeon).", "search over the ions' shapes, conformers and spins, with the learned potential OrbMol-v2, 4 runs (5 to 12 atoms): 22 to 128 s each on 4 vCPUs (AMD EPYC).", "ωB97X-D3(BJ) relaxations of a cation, with its vibrations, and its single points in four functionals and with spin–orbit coupling, in PySCF, 3 runs (5 to 12 atoms): 556 to 2,106 s each on 8 vCPUs (AMD EPYC, Intel Xeon).", "ωB97X-D3(BJ) relaxations of an anion, with its vibrations, and its single points in four functionals and with spin–orbit coupling, in PySCF, 4 runs (5 to 12 atoms): 1,162 to 5,143 s each on 8 vCPUs (AMD EPYC, Intel Xeon).", "CCSD(T) in a quadruple-zeta basis, in PySCF, 6 runs (5 atoms): 1,233 to 4,319 s each on 16 vCPUs (AMD EPYC, Intel Xeon).", "ωB97X-D3(BJ) relaxations of a neutral species, with its vibrations, and its single points in four functionals and with spin–orbit coupling, and its ions at that structure, its Hartree–Fock orbitals and its dipole in small fields, in PySCF, 2 runs (1 to 7 atoms): 20 to 108 s each on 4 vCPUs (AMD EPYC).", "CCSD(T) in a quadruple-zeta basis, in PySCF, 6 runs (1 to 7 atoms): 6 to 39 s each on 4 vCPUs (AMD EPYC).", "ωB97X-D3(BJ) relaxations of a cation, with its vibrations, and its single points in four functionals and with spin–orbit coupling, in PySCF, 2 runs (1 to 7 atoms): 14 to 83 s each on 4 vCPUs (AMD EPYC).", "ωB97X-D3(BJ) relaxations of an anion, with its vibrations, and its single points in four functionals and with spin–orbit coupling, in PySCF, 2 runs (1 to 7 atoms): 13 to 101 s each on 4 vCPUs (AMD EPYC, Intel Xeon)."]}